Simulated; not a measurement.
{"material": "amorphous Si₅₂Na₃₁Ti₁₇ oxide", "family": "silicate glasses and oxynitrides", "design": {"base": "Si", "second": "Ti", "second_percent": 17, "third": "Na", "third_percent": 31, "fourth": null, "fourth_percent": 0, "nitrogen": 0}, "nominal_atomic_percent": {"Na": 12.23, "O": 60.55, "Si": 20.51, "Ti": 6.71}, "method": "One cell of this glass, which learned potentials quenched from the melt and DFT then relaxed. One cell's values scatter about the glass's. Springs kept the hot anions from pairing. So fast a quench leaves more disorder than a real glass has, and the composition may really crystallise or unmix. VASP then calculated the cells in r²SCAN+rVV10 at one k-point, without spin. A cell counts as relaxed if no force is over 0.15 eV/Å. A learned potential proposes how the ions follow a strain or a field, and directions in which it slides are pinned. That can leave one cell's modulus a fifth too high. The moduli are Voigt's averages, an upper bound. Neighbours are counted within 1.32 times the cation's usual distance to its three nearest anions, and their means are over the cations. The mean bond length averages each kind of bond's median. The formation energy is from the elements' crystals and molecules, whose runs had their own cutoff and k-meshes, with no correction. The electrons' responses are plain r²SCAN's. The spectrum is of independent electrons on a finer mesh, with the empty bands raised by HSE06's shift. Tauc's line is fitted where α is 30,000 to 200,000 per cm, and no gap is given where it ends well below the cells' lowest transitions. The index is at 633 nm, from ε∞ in a finite field, with that spectrum's dispersion.", "check_against_measurements": {"summary": "Against measurements on dense films and bulk glasses of oxides and oxynitrides, this method's mean error, and its root-mean-square error in a change, were: density 1% low and 5% (45 cases); Young's modulus 18% low and 21% (29 cases); index 1% high and 3% (34 cases); dielectric constant κ 3% low and 37% (76 cases); Tauc gap 13% low and 23% (31 cases, and 1 with no value). Over amorphous materials of all sorts, they were 1% high and 2% for 50 bond lengths, and 1% high and 13% for 53 coordination numbers. No formation energy or thermal conductivity was compared.", "properties": {"density": {"bar": "met", "least_change_taken_as_resolved": "12%"}, "Young's modulus": {"bar": "missed, with an error in a change of 21% (23% among films), against a bar of 11% and 64% for predicting no change", "least_change_taken_as_resolved": "26%"}, "refractive index": {"bar": "missed, with an error in a change of 4.1% among films, against a bar of 3.5% and 19% for predicting no change", "least_change_taken_as_resolved": "7%"}, "dielectric constant κ": {"bar": "missed, with an error in a change of 37% (45% among films), against a bar of 15% and 90% for predicting no change", "least_change_taken_as_resolved": "57%"}, "Tauc gap": {"bar": "missed, with an error in a change of 23%, against a bar of 9% and 39% for predicting no change", "least_change_taken_as_resolved": "26%"}, "mean bond length": {"bar": "missed, with an error in a change of 2.7% among films, against a bar of 2% and 22% for predicting no change", "least_change_taken_as_resolved": "4%"}, "mean coordination number": {"bar": "missed, with an error in a change of 13% (15% among films), against a bar of 10% and 69% for predicting no change", "least_change_taken_as_resolved": "17%"}}}, "atoms_in_the_cell": {"Na": 12, "O": 60, "Si": 21, "Ti": 6}, "density_g_per_cm3": 2.469, "youngs_modulus_gpa": 57.684, "mean_coordination": 4.564, "mean_bond_length_angstrom": 1.97, "formation_energy_ev_per_atom": -2.887, "static_dielectric_constant": 6.456, "refractive_index": 1.581, "tauc_gap_ev": 4.228, "bulk_modulus_gpa": 35.175, "shear_modulus_gpa": 23.512, "electronic_dielectric_constant": 2.448, "hse06_gap_between_levels_at_gamma_ev": 4.727, "failures": [], "structure_from_the_learned_potential": {"cubic_cell_side_angstrom": 11.256, "positions_angstrom": {"Na": [[7.369, 3.046, 2.871], [0.849, 11.184, 1.641], [8.016, 9.621, 0.203], [0.4, 6.24, 5.891], [2.747, 9.791, 10.526], [11.012, 0.267, 9.964], [9.857, 5.971, 1.075], [9.823, 10.289, 6.426], [4.43, 8.312, 3.918], [2.825, 5.214, 9.209], [4.493, 10.684, 5.925], [1.707, 0.764, 7.479]], "O": [[3.55, 6.619, 2.279], [5.932, 2.895, 6.303], [3.918, 4.398, 5.204], [1.874, 0.555, 10.981], [0.632, 9.881, 7.106], [8.446, 2.201, 0.787], [7.204, 4.957, 7.585], [8.21, 0.637, 7.157], [9.485, 8.091, 0.026], [6.284, 1.555, 8.883], [0.817, 8.758, 0.765], [0.2, 6.711, 10.423], [5.803, 10.14, 4.078], [10.359, 3.309, 10.55], [8.764, 1.352, 9.601], [9.381, 5.784, 8.876], [7.718, 11.235, 2.028], [4.607, 6.963, 5.809], [8.32, 5.055, 2.408], [9.996, 11.222, 0.631], [0.496, 4.709, 8.757], [8.684, 9.644, 4.49], [7.275, 10.395, 9.056], [9.781, 1.417, 2.88], [0.099, 9.246, 9.595], [11.024, 8.351, 5.188], [8.881, 7.073, 4.346], [5.236, 9.087, 7.686], [0.287, 1.957, 8.604], [5.091, 6.31, 0.245], [0.091, 7.262, 7.906], [2.643, 6.194, 7.038], [2.328, 11.252, 5.146], [4.495, 6.806, 8.953], [1.733, 3.242, 10.479], [2.266, 6.274, 4.525], [3.947, 3.844, 8.01], [5.873, 8.58, 10.293], [4.079, 1.088, 7.495], [10.074, 1.291, 5.503], [2.799, 8.817, 5.934], [1.756, 8.962, 3.266], [8.496, 3.183, 6.254], [7.559, 1.176, 4.673], [3.594, 1.939, 3.881], [3.978, 1.978, 10.075], [7.031, 6.317, 9.79], [2.404, 8.512, 8.57], [3.196, 2.326, 1.209], [0.91, 1.846, 3.833], [11.222, 10.714, 4.107], [10.348, 8.485, 2.678], [2.236, 2.453, 6.068], [4.733, 10.823, 9.585], [7.896, 3.859, 9.96], [5.026, 4.395, 2.177], [6.093, 6.802, 2.714], [7.009, 4.846, 4.895], [0.87, 6.632, 2.324], [2.16, 4.388, 2.669]], "Si": [[0.658, 8.265, 2.33], [5.776, 9.672, 9.075], [0.405, 3.214, 9.508], [2.63, 1.95, 10.977], [10.97, 8.26, 10.869], [4.712, 1.113, 8.958], [8.86, 2.699, 10.544], [10.802, 0.983, 4.073], [0.852, 8.73, 8.203], [5.592, 6.958, 10.1], [7.064, 4.007, 6.272], [7.875, 5.195, 9.021], [2.212, 5.968, 2.942], [2.25, 1.57, 4.747], [3.429, 5.84, 5.65], [9.05, 0.824, 1.531], [9.747, 8.431, 4.197], [8.533, 1.63, 5.883], [7.618, 0.701, 8.667], [5.01, 5.999, 1.831], [10.953, 6.097, 8.998]], "Ti": [[1.386, 9.587, 5.131], [7.582, 6.007, 3.605], [3.586, 3.281, 2.64], [4.054, 2.986, 6.61], [7.35, 10.772, 3.817], [3.781, 7.76, 7.374]]}}, "structure_relaxed_by_dft": {"cubic_cell_side_angstrom": 11.242, "positions_angstrom": {"Na": [[7.385, 3.04, 2.868], [0.844, 11.172, 1.644], [8.016, 9.609, 0.202], [0.415, 6.246, 5.889], [2.736, 9.772, 10.514], [11.007, 0.268, 9.953], [9.849, 5.938, 1.059], [9.803, 10.261, 6.436], [4.392, 8.317, 3.912], [2.819, 5.206, 9.203], [4.48, 10.655, 5.939], [1.718, 0.751, 7.471]], "O": [[3.531, 6.618, 2.27], [5.919, 2.886, 6.292], [3.899, 4.386, 5.185], [1.867, 0.56, 10.966], [0.633, 9.875, 7.087], [8.437, 2.191, 0.791], [7.186, 4.952, 7.577], [8.198, 0.623, 7.144], [9.48, 8.061, 0.037], [6.281, 1.557, 8.868], [0.829, 8.756, 0.759], [0.221, 6.708, 10.401], [5.791, 10.128, 4.09], [10.356, 3.299, 10.545], [8.762, 1.346, 9.59], [9.372, 5.775, 8.862], [7.702, 11.207, 2.021], [4.598, 6.948, 5.802], [8.3, 5.051, 2.399], [9.988, 11.191, 0.628], [0.494, 4.7, 8.739], [8.683, 9.654, 4.493], [7.264, 10.38, 9.051], [9.773, 1.404, 2.876], [0.099, 9.239, 9.58], [11.014, 8.34, 5.186], [8.866, 7.077, 4.317], [5.228, 9.082, 7.671], [0.294, 1.951, 8.585], [5.075, 6.302, 0.243], [0.087, 7.26, 7.888], [2.626, 6.183, 7.031], [2.33, 11.239, 5.151], [4.486, 6.792, 8.933], [1.736, 3.249, 10.472], [2.254, 6.271, 4.517], [3.958, 3.849, 8.002], [5.855, 8.571, 10.283], [4.071, 1.094, 7.481], [10.072, 1.291, 5.5], [2.809, 8.812, 5.928], [1.764, 8.956, 3.266], [8.483, 3.174, 6.263], [7.555, 1.183, 4.658], [3.6, 1.935, 3.891], [3.975, 1.989, 10.063], [7.022, 6.312, 9.783], [2.406, 8.5, 8.558], [3.203, 2.318, 1.216], [0.914, 1.847, 3.827], [11.219, 10.696, 4.107], [10.34, 8.504, 2.673], [2.225, 2.454, 6.068], [4.718, 10.817, 9.573], [7.89, 3.851, 9.947], [5.017, 4.398, 2.179], [6.078, 6.814, 2.712], [7.011, 4.833, 4.884], [0.856, 6.628, 2.317], [2.161, 4.373, 2.666]], "Si": [[0.662, 8.267, 2.325], [5.761, 9.664, 9.069], [0.409, 3.209, 9.494], [2.629, 1.954, 10.968], [10.963, 8.251, 10.855], [4.706, 1.121, 8.946], [8.854, 2.693, 10.534], [10.795, 0.979, 4.071], [0.851, 8.723, 8.188], [5.579, 6.948, 10.087], [7.052, 4.001, 6.267], [7.863, 5.19, 9.013], [2.198, 5.957, 2.934], [2.25, 1.568, 4.747], [3.414, 5.828, 5.644], [9.037, 0.808, 1.53], [9.738, 8.433, 4.191], [8.527, 1.622, 5.877], [7.613, 0.698, 8.657], [4.996, 6.002, 1.829], [10.944, 6.09, 8.98]], "Ti": [[1.388, 9.578, 5.131], [7.564, 6.005, 3.595], [3.592, 3.274, 2.646], [4.043, 2.987, 6.6], [7.336, 10.76, 3.814], [3.782, 7.751, 7.365]]}}, "run_times": ["melt and quench on the learned potential PET-MAD-S 1.6 (with VASP's single points, to correct its pressure), 6 runs (96 to 99 atoms): 7,963 to 9,892 s each on 4 vCPUs (AMD EPYC).", "r²SCAN+rVV10 relaxation in VASP, 6 runs (96 to 99 atoms): 1,122 to 2,934 s each on 16 vCPUs (AMD EPYC).", "r²SCAN response to a field in VASP, 4 runs (99 atoms): 1,864 to 2,455 s each on 16 vCPUs (AMD EPYC).", "r²SCAN response to a field in VASP (again, by damped steps, as the Born charges had missed their sum rule), 3 runs (99 atoms): 1,581 to 2,019 s each on 16 vCPUs (AMD EPYC).", "r²SCAN+rVV10 force constants in VASP, 4 runs (99 atoms): 866 to 1,626 s each on 16 vCPUs (AMD EPYC).", "r²SCAN+rVV10 elastic constants in VASP, 6 runs (96 to 99 atoms): 1,762 to 2,289 s each on 16 vCPUs (AMD EPYC, Intel Xeon).", "HSE06 levels in VASP, 4 runs (99 atoms): 174 to 278 s each on 16 vCPUs (AMD EPYC).", "r²SCAN optical spectrum in VASP, 4 runs (99 atoms): 449 to 960 s each on 16 vCPUs (AMD EPYC, Intel Xeon)."]}